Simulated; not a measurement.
{"formula": "MgGeF4", "space_group": "C2", "property": "Bader charges", "method": {"name": "r²SCAN+rVV10, with Bader's analysis of the density", "program": "our DFT code", "known_error": "In our tests on over 100 crystals, our DFT code's and VASP's mean charges of an element differed by 0.01 e in the median, and by about 0.3 e at most, in perchlorates, where our DFT code's match a calculation with all the electrons."}, "notes": ["Sites are numbered by element in the order of the structure's list, and are given only where an element's atoms differ by 0.05 e or more.", "A Bader charge is not an oxidation state: in a salt it's usually smaller, and in an alloy it also counts how the atoms share the space.", "Our own script averages the atoms' charges, and gives any maximum of the density on a bond between two like atoms of a non-metal or metalloid to those atoms.", "The remaining notes are on the crystal's structure and ground state.", "The gap of a halide in r²SCAN+rVV10 is typically 25 to 35% too narrow, by our tests."], "values": {"mean_charges_e": {"Mg": 1.8, "Ge": 1.52, "F": -0.83}, "charges_of_unlike_sites_e": {"F1": -0.83, "F2": -0.89, "F3": -0.8, "F4": -0.79}, "mean_basin_volumes_Å3": {"Mg": 4.5, "Ge": 19.1, "F": 14.6}}, "structure": {"cell": {"a": 13.432, "b": 5.554, "c": 4.689, "beta": 110.22}, "sites": [["Mg", "2a", 0, 0, 0], ["Mg", "2b", 0, 0.4521, 0.5], ["Ge", "4c", 0.1938, 0.8059, 0.6624], ["F", "4c", 0.0592, 0.7438, 0.3224], ["F", "4c", 0.063, 0.2302, 0.3086], ["F", "4c", 0.1321, 0.9841, 0.8923], ["F", "4c", 0.1454, 0.5323, 0.8095]], "relaxed_in": "r²SCAN+rVV10", "starting_structure": "a calculated one from the Alexandria database"}, "ground_state": {"method": "r²SCAN+rVV10", "program": "our DFT code", "energy_above_hull_meV_per_atom": 92, "magnetic_order": "none"}, "notes_on_the_results": {"notes": ["The remaining notes are on the crystal's structure and ground state.", "The crystal's relaxation began in space group P1 with 12 atoms in the primitive cell, and ended within 0.03 Å of the higher symmetry of space group C2."]}, "run_times": {"this_property": ["Our DFT code, r²SCAN+rVV10 single point with Bader charges (12 atoms, 240 k-points): 13 s on 16 vCPUs (AMD EPYC)."]}}